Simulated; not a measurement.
{"formula": "Zr5Nb", "space_group": "P-62m", "property": "relaxed structure and formation energy", "method": {"name": "r²SCAN", "program": "dft", "known_error": "On alloys and other crystals with few anions or none in our tests, it missed measured formation enthalpies by 0.05 eV per atom and volumes by 1.5% on average. Its competing phases and elements may have used any of our builds. Put on one zero, their energies agreed within 0.13 meV per atom in nine of ten, but about one magnetic run in fifty ended in another state."}, "notes": ["A learned potential took the relaxation's first steps, and DFT finished it. No distortion of lower symmetry was looked for, except any that an order of spins or orbitals brings, so the crystal may be unstable against one.", "The hull is built from a list of measured and predicted phases of these elements, in the same method. Most of those were relaxed by a learned potential and then loosely by DFT, which in a few left the potential's cell as it was.", "In our tests the cohesive energies of 22 transition metals missed by 0.4 eV per atom on average, and a compound carries its elements' errors in proportion.", "The states at the Fermi level are averaged over about 0.1 eV.", "A label such as Zr1 counts that element's sites, in the structure's order.", "The formation energy is relative to ω-Zr (lower in r²SCAN than its usual form) and bcc Nb.", "Our list of phases has no other structure of this formula, so none was compared."], "structure": {"cell": {"a": 5.525, "c": 5.113}, "sites": [["Zr", "2c", "1/3", "2/3", 0], ["Zr", "3g", 0.3192, 0, 0.5], ["Nb", "1a", 0, 0, 0]], "relaxed_in": "r²SCAN", "before_relaxation": {"source": "a calculated one from the Open Quantum Materials Database", "space_group": "P-62m", "cell": {"a": 5.483, "c": 5.162}, "sites": [["Zr", "2c", "1/3", "2/3", 0], ["Zr", "3g", 0.3216, 0, 0.5], ["Nb", "1a", 0, 0, 0]]}}, "values": {"formation_energy_eV_per_atom": 0.106, "energy_above_hull_meV_per_atom": 106, "cohesive_energy_eV_per_atom": 5.71, "band_gap_eV": 0.0, "states_at_fermi_level_per_eV_per_atom": 1.3, "unenhanced_sommerfeld_coefficient_mJ_per_K2_per_mol_of_atoms": 3.07, "density_g_per_cm3": 6.75, "volume_Å3_per_atom": 22.53, "magnetic_order": "none", "dimensions_of_bonding": 3, "is_polar": false, "nearest_neighbours_Å": {"Zr–Zr": 3.05, "Zr–Nb": 3.11}, "neighbours": {"Zr1": "9 Zr (6 at 3.17 and 3 at 3.19 Å) and 3 Nb at 3.19 Å [anticuboctahedron]", "Zr2": "10 Zr (2 at 3.05, 4 at 3.17 and 4 at 3.26 Å) and 2 Nb at 3.11 Å [anticuboctahedron]", "Nb": "12 Zr (6 at 3.11 and 6 at 3.19 Å) [anticuboctahedron]"}, "lowest_mixture_of_other_formulas": [{"formula": "Zr", "share_of_atoms": 0.833}, {"formula": "Nb", "share_of_atoms": 0.167}], "energy_above_that_mixture_meV_per_atom": 106}, "notes_on_the_results": {"notes": ["No lower state came from starting with parallel or opposed spins."]}, "run_times": {"relaxation_and_ground_state": ["The learned potential PET-MAD, first guess at the structure, which DFT may not use (6 atoms): 11 s on 4 vCPUs (AMD EPYC).", "r²SCAN single point, 16 runs: from 4 s (6 atoms, 7×7×7 k-mesh, light settings) to 49 s (6 atoms, 7×7×7 k-mesh, spin-polarised, light settings) on 4 vCPUs, summing to 3.3 min.", "r²SCAN single point, 2 runs (12 atoms, spin-polarised, light settings): 14 s (168 k-points) and 26 s (192 k-points) on 16 vCPUs (Intel Xeon).", "r²SCAN relaxation (6 atoms, 7×7×7 k-mesh, 4 steps): 7 s on 4 vCPUs (AMD EPYC).", "r²SCAN single point with band energies (6 atoms, 392 k-points, bands at 147 k-points): 21 s on 4 vCPUs (Intel Xeon).", "Together these used 26 vCPU-minutes."]}}